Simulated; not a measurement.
{"formula": "HfTiN2", "space_group": "P4/mmm", "property": "orbital make-up of the electronic states", "method": {"name": "r²SCAN, with Löwdin's projections of the states", "program": "our DFT code", "known_error": "In our tests on 61 crystals, our DFT code and VASP agreed within 0.05 eV on a centre and 1 point on a share nine times in ten, but another choice of orbitals often changes a share by 10 to 60% of itself, and typically moves a centre by 0.1 eV, or by 0.3 for an early metal's d and 0.7 for a metal's p."}, "notes": ["Our DFT code projects the states on free atoms' orbitals, made orthogonal by Löwdin's method, and our own script averages over energy, so counts and shares are approximate.", "A shell's centre is the mean energy of the middle 80% of its filled states, over all its element's atoms, and its marks are the means around their 10% and 90% points. Its count includes its share of the bonds, so a formally empty shell has one too.", "What a shell has below the lowest energy that is counted, as in the 2s bands of N, O and F, is left out, so its count can be short.", "Energies are from the Fermi level, and states are counted down to −12 eV. A shell may have gaps between its marks, so its centre is a mean and needn't be a level. Weight in a distant band can pull a mark far out, and the centre too.", "Densities of states are of both spins, and are converged to about 5%, except beside narrow peaks and in dips. Those at the Fermi level are averaged over about 0.1 eV, so beside a steep edge they take in its tail.", "The rest of the states lies in shells that aren't named, such as most elements' outer s, or in no orbital, as between the atoms. Most metals' empty p shells aren't projected on, so their neighbours' counts and shares take in part of that weight.", "These states are calculated without spin–orbit coupling, which would split Hf 5d."], "structure": {"cell": {"a": 3.116, "c": 4.395}, "sites": [["Hf", "1a", 0, 0, 0], ["Ti", "1d", 0.5, 0.5, 0.5], ["N", "1b", 0, 0, 0.5], ["N", "1c", 0.5, 0.5, 0]], "relaxed_in": "r²SCAN", "starting_structure": "an ordered model of a disordered alloy, made by putting other elements into a structure from the Materials Project or the Crystallography Open Database and relaxing it with the learned potential PET-OMat"}, "values": {"filled_shells": {"Hf 5d": {"electrons_per_atom": 2.3, "centre_eV": -5.06, "lower_mark_eV": -7.5, "upper_mark_eV": -0.8}, "Ti 3d": {"electrons_per_atom": 2.5, "centre_eV": -3.51, "lower_mark_eV": -6.5, "upper_mark_eV": -0.3}, "N 2p": {"electrons_per_atom": 4.2, "centre_eV": -5.6, "lower_mark_eV": -7.3, "upper_mark_eV": -3.8}}, "states_at_the_fermi_level_per_eV_per_atom": 0.4, "mean_states_per_eV_per_atom_in_ranges_from_the_fermi_level": {"−1.5 to 0 eV": 0.26, "−0.3 to 0 eV": 0.38, "0 to 0.3 eV": 0.45, "0 to 1.5 eV": 0.66}, "shares_at_the_fermi_level_percent": {"Ti 3d": 63, "Hf 5d": 21, "N 2p": 13, "the rest": 3}, "states_at_the_fermi_level_per_eV_per_atom_of_its_element": {"Hf 5d": 0.33, "Ti 3d": 1.01, "N 2p": 0.11}}, "ground_state": {"method": "r²SCAN", "program": "our DFT code", "energy_above_hull_meV_per_atom": 46, "magnetic_order": "none"}, "notes_on_the_results": {"notes": ["Within 1.5 eV of the Fermi level the density of states, per eV and atom and averaged over about 0.1 eV, is highest (0.83) at +1.00 eV. Within 1.5 eV of the Fermi level it is lowest (0.14) at the lower end of that range.", "The remaining notes are on the crystal's structure and ground state.", "Another structure of this formula, one from Alexandria in space group I4_1/amd, lies 6 meV per atom below the crystal."]}, "run_times": {"this_property": ["Our DFT code, r²SCAN single point with density of states (4 atoms, 968 k-points, 6,615-point k-mesh for the density of states): 12 s on 4 vCPUs (AMD EPYC)."]}}